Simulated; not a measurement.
{"formula": "LaRh2", "space_group": "Fd-3m", "property": "relaxed structure and ground state", "method": {"name": "PBE+D3", "program": "dft", "in_general": "The crystal is relaxed with density functional theory in a plane-wave PAW code, using PBE+D3, with spin. That is PBE, a GGA functional, with the D3(BJ) correction for dispersion forces. DFT starts from a learned potential's guess (PET-MAD or PET-OMat) where that lies near the starting structure, and from the starting structure too where the guess goes far. A few collinear magnetic orders are tried wherever a moment survives, and the relaxation keeps the starting symmetry unless such an order lowers it. All this is at 0 K, for perfectly ordered crystals, without zero-point energy, spin–orbit coupling or a Hubbard U."}, "structure": {"origin_choice": 2, "cell": {"a": 7.605}, "sites": [["La", "8a", 0.125, 0.125, 0.125], ["Rh", "16d", 0.5, 0.5, 0.5]], "relaxed_in": "PBE+D3", "starting_structure": "a measured one from the Crystallography Open Database", "before_relaxation": {"space_group": "Fd-3m", "origin_choice": 2, "cell": {"a": 7.628}, "sites": [["La", "8a", 0.125, 0.125, 0.125], ["Rh", "16d", 0.5, 0.5, 0.5]]}}, "values": {"volume_Å3_per_atom": 18.33, "density_g_per_cm3": 10.41, "formation_energy_eV_per_atom": -0.688, "band_gap_eV": 0.0, "magnetic_order": "none"}, "measured": ["Measured at an unlisted temperature: a = 7.628 Å (Transactions of the Metallurgical Society of AIME 245, 1561, 1969; COD 1539384). The relaxed volume is 0.9% smaller."], "notes_on_the_results": {"notes": ["Relaxed LaRh₂: space group Fd-3m, 6 atoms in the primitive cell, 18.33 Å³ per atom, 10.41 g/cm³", "Neighbours: La has 12 Rh at 3.15 Å and 4 La at 3.29 Å. Rh has 6 Rh at 2.69 Å and 6 La at 3.15 Å [icosahedron].", "Formation energy: −0.688 eV per atom, from double hcp La (space group P6_3/mmc) and fcc Rh (space group Fm-3m).", "Magnetism: no moments. No lower state came from starting with parallel spins.", "Band gap (PBE+D3): none, so it is a metal. The density of states at the Fermi level, averaged over about 0.1 eV, is 0.42 per eV per atom."]}, "run_times": {"this_calculation": ["The learned potential PET-MAD, first guess at the structure, which DFT may not use (6 atoms): 12 s on 4 vCPUs (AMD EPYC).", "PBE+D3 single point, 5 runs (6 atoms): from 4 s (7×7×7 k-mesh, spin-polarised, light settings) to 7 s (5×5×5 k-mesh, spin-polarised) on 4 vCPUs (AMD EPYC), summing to 25 s.", "PBE+D3 relaxation (6 atoms, 7×7×7 k-mesh, 5 steps): 9 s on 4 vCPUs (AMD EPYC).", "PBE+D3 single point with band energies (6 atoms, 432 k-points, bands at 72 k-points): 6 s on 4 vCPUs (AMD EPYC).", "s-dftd3, D3 dispersion energies at several volumes (6 atoms): 1 s on 4 vCPUs (AMD EPYC).", "Together these used 3.5 vCPU-minutes."]}}